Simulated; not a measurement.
{"formula": "Rb2YNpO6", "space_group": "Fm-3m", "property": "elastic stiffness", "method": {"name": "r²SCAN, from the stresses under strains of about 1% with the atoms relaxed, at 0 K", "program": "dft", "known_error": "In our tests of r²SCAN on semiconductors and insulators without moments, the bulk modulus was typically 6% from the measured one (167 crystals), and the shear modulus 4%, mostly too high (57)."}, "notes": ["The constants are the independent ones, in Voigt's notation.", "The first three moduli are a polycrystal's, as Hill's means of Reuss's and Voigt's bounds, and they give the sound speeds and the Debye temperature. The hydrostatic bulk modulus is a single crystal's, in the limit of zero pressure. The minimum conductivity is Cahill's estimate of what vibrations alone would carry in the same solid fully disordered, at high temperature, and isn't the crystal's.", "An elastically stable crystal can still have unstable vibrations.", "The values leave out spin–orbit coupling.", "The remaining notes are on the crystal's structure and ground state.", "Where empty 5f levels set the gap, that in r²SCAN can be far narrower than a hybrid functional's, and we haven't tested it against measurement.", "With spin–orbit coupling a gap in r²SCAN is usually too narrow, so it needn't be nearer the real one than the gap without."], "structure": {"cell": {"a": 8.598}, "sites": [["Rb", "8c", 0.25, 0.25, 0.25], ["Y", "4a", 0, 0, 0], ["Np", "4b", 0.5, 0.5, 0.5], ["O", "24e", 0.2647, 0, 0]], "relaxed_in": "r²SCAN", "starting_structure": "a calculated one from the Alexandria database"}, "values": {"bulk_modulus_GPa": 113, "shear_modulus_GPa": 64.5, "young_modulus_GPa": 163, "poisson_ratio": 0.26, "elastically_stable": true, "elastic_constants_GPa": {"C11": 230, "C12": 54.2, "C44": 52.3}, "density_g_per_cm3": 6.2, "hydrostatic_bulk_modulus_GPa": 113, "bulk_modulus_bounds_GPa": [113, 113], "shear_modulus_bounds_GPa": [62.4, 66.6], "universal_anisotropy_index": 0.33, "bulk_over_shear_modulus": 1.75, "young_moduli_along_x_y_z_GPa": [210, 210, 210], "linear_compressibilities_along_x_y_z_per_TPa": [2.95, 2.95, 2.95], "longitudinal_sound_speed_km_per_s": 5.67, "transverse_sound_speed_km_per_s": 3.23, "mean_sound_speed_km_per_s": 3.59, "debye_temperature_K": 425, "minimum_lattice_thermal_conductivity_W_per_m_K": 1.1}, "ground_state": {"method": "r²SCAN", "program": "dft", "energy_above_hull_meV_per_atom": 21, "magnetic_order": "none"}, "run_times": {"this_property": ["r²SCAN relaxation in a fixed cell for the elastic constants, 2 runs (10 atoms, 5×5×5 k-mesh): 49 s (4 steps) and 75 s (5 steps) on 4 vCPUs (Intel Xeon)."]}}